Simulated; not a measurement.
{"formula": "Ag6PdBr12", "space_group": "R-3", "property": "relaxed structure and formation energy", "method": {"name": "r²SCAN+rVV10", "program": "dft"}, "notes": ["The hull is built from a list of measured and predicted phases of these elements, in the same method. Most of those were relaxed by a learned potential and then loosely by DFT, which in a few left the potential's cell as it was.", "In our tests the cohesive energies of 22 transition metals missed by 0.4 eV per atom on average, and a compound carries its elements' errors in proportion.", "The states at the Fermi level are averaged over about 0.1 eV.", "A label such as Br1 counts that element's sites, in the structure's order.", "The formation energy is relative to fcc Ag, fcc Pd (ferromagnetic in r²SCAN+rVV10, unlike the real metal; the moments lower that metal by about 10 meV per Pd atom) and solid Br₂.", "Our list of phases has no other structure of this formula, so none was compared."], "caution": "Some of these results are doubtful; see the notes after them.", "structure": {"cell": {"a": 11.816, "c": 12.35}, "sites": [["Ag", "18f", 0.0279, 0.2611, 0.6541], ["Pd", "3a", 0, 0, 0], ["Br", "18f", 0.0113, 0.1988, 0.384], ["Br", "18f", 0.0068, 0.1759, 0.8816]], "relaxed_in": "r²SCAN+rVV10", "before_relaxation": {"source": "a calculated one from the Alexandria database", "space_group": "R-3", "cell": {"a": 11.505, "c": 15.261}, "sites": [["Ag", "18f", 0.038, 0.2644, 0.6672], ["Pd", "3a", 0, 0, 0], ["Br", "18f", 0.0233, 0.1999, 0.3856], ["Br", "18f", 0.0836, 0.2069, 0.9026]]}}, "values": {"formation_energy_eV_per_atom": -0.347, "energy_above_hull_meV_per_atom": 27, "cohesive_energy_eV_per_atom": 2.52, "band_gap_eV": 0.0, "states_at_fermi_level_per_eV_per_atom": 0.61, "unenhanced_sommerfeld_coefficient_mJ_per_K2_per_mol_of_atoms": 1.44, "density_g_per_cm3": 5.71, "volume_Å3_per_atom": 26.2, "magnetic_order": "none", "dimensions_of_bonding": 3, "is_polar": false, "nearest_neighbours_Å": {"Pd–Br": 2.51, "Ag–Br": 2.61}, "neighbours": {"Ag": "6 Br (5 at 2.61 to 2.95 and 1 at 3.40 Å) [1 more Br at 3.59 Å]", "Pd": "6 Br at 2.51 Å [PdBr₆ octahedron]", "Br1": "4 Ag (2 at 2.61, 1 at 2.81 and 1 at 3.40 Å)", "Br2": "1 Pd at 2.51 Å and 2 Ag at 2.75 and 2.95 Å"}, "shortest_distances_of_other_pairs_Å": {"Ag–Ag": 4.0}, "lowest_mixture_of_other_formulas": [{"formula": "Ag3Br4", "space_group": "C2/m", "share_of_atoms": 0.491, "formation_energy_eV_per_atom": -0.397, "structure_is_by_analogy": true}, {"formula": "Ag2PdBr6", "space_group": "R-3", "share_of_atoms": 0.474, "formation_energy_eV_per_atom": -0.377, "structure_is_from": "our own calculations"}, {"formula": "Br2", "share_of_atoms": 0.035}], "energy_above_that_mixture_meV_per_atom": 27}, "notes_on_the_results": {"notes": ["DFT reaches this structure both by itself and after a learned potential has taken the relaxation's first steps. No distortion of lower symmetry was looked for, except any that an order of spins or orbitals brings, so the crystal may be unstable against one.", "The crystal's relaxation moved far from the starting structure.", "Through its 6 Br, Ag shares edges with 5 Ag, and corners with 4 Ag (Ag–Br–Ag 112 to 139°) and 2 Pd. Through its 6 Br, Pd shares corners with 12 Ag.", "The crystal's strongest bonds, judged by their lengths, formed layers before its relaxation, and now form a three-dimensional network. A bond that joins them, Ag–Br, has shortened from 3.74 to 2.95 Å.", "No lower state came from starting with parallel or opposed spins.", "Any gap is under 0.05 eV. Its Fermi level lies about 0.1 eV below a gap of about 0.3 eV, with 2 holes between them for every 19 atoms.", "By the formula's charges, there are holes on its Ag or its anions, which r²SCAN+rVV10 may spread too far. So the real crystal may have moments or a gap, as most other salts with such holes do in our calculations."], "on_the_method": {"known_error": "On compounds with a large volume per atom in our tests, it missed measured formation enthalpies by 0.06 eV per atom and volumes by 1.7% on average. Its competing phases and elements may have used any of our builds. Put on one zero, their energies agreed within 0.13 meV per atom in nine of ten, but about one magnetic run in fifty ended in another state."}}, "run_times": {"relaxation_and_ground_state": ["The learned potential PET-MAD, first guess at the structure, which DFT may not use (19 atoms): 9 s on 4 vCPUs (AMD EPYC).", "r²SCAN+rVV10 single point, 17 runs: from 6 s (19 atoms, 54 k-points, light settings) to 36 s (38 atoms, 3×3×3 k-mesh, spin-polarised, light settings) on 16 vCPUs (Intel Xeon), summing to 5.5 min.", "r²SCAN+rVV10 relaxation, 6 runs (19 atoms): from 5 s (81 k-points, 2 steps) to 51 s (32 k-points, spin-polarised, 12 steps) on 16 vCPUs, summing to 2.8 min.", "r²SCAN+rVV10 single point with band energies (19 atoms, 5×5×5 k-mesh, bands at 78 k-points): 42 s on 16 vCPUs (Intel Xeon).", "Together these used 2.4 vCPU-hours."]}}